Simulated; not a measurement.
{"formula": "CuP2", "space_group": "P2_1/c", "property": "an insulator's quasiparticle gap, as photoemission measures it", "method": {"name": "G₀W₀, starting from the crystal as relaxed in r²SCAN", "program": "dft", "settings": {"start": "r²SCAN"}, "as_run": ["G₀W₀ from r²SCAN, by the DFT code, on the structure that r²SCAN relaxed in the DFT code, with the screening's full dependence on frequency and without spin–orbit coupling or phonons."], "by_quantity": ["band gap, least direct gap: G₀W₀ from r²SCAN"], "in_general": "One step of many-body perturbation theory corrects a starting functional's band edges for screened exchange and correlation. Excitons, phonons and spin–orbit coupling, which usually lower absorption edges, are left out. Started from r²SCAN it averaged 0.1 eV above 24 simple solids' measured gaps, and started from HSE06 0.3, scattering by 0.2. Those tests extrapolated the basis, where this calculation takes the DFT code's correction for it, and their errors needn't hold where compact d or f levels form a band edge. The DFT code calculates the quasiparticle levels. Our own scripts extrapolate them in k-points, apply the DFT code's correction for the incomplete basis, interpolate the corrections onto the crystal's denser bands, and for heavy atoms may estimate spin–orbit coupling from its effect in r²SCAN."}, "notes": ["G₀W₀ from r²SCAN, by the DFT code, on the structure that r²SCAN relaxed in the DFT code, with the screening's full dependence on frequency and without spin–orbit coupling or phonons."], "caution": "Some of these results are doubtful; see the notes after them.", "structure": {"cell": {"a": 5.769, "b": 4.793, "c": 7.506, "beta": 112.53}, "sites": [["Cu", "4e", 0.1459, 0.0398, 0.42], ["P", "4e", 0.2448, 0.7202, 0.6996], ["P", "4e", 0.4072, 0.1164, 0.0807]], "relaxed_in": "r²SCAN", "starting_structure": "a measured one from the Crystallography Open Database"}, "values": {"band_gap_by_G₀W₀_from_r²SCAN_in_eV": 1.44, "least_direct_gap_by_G₀W₀_from_r²SCAN_in_eV": 1.46, "excess_of_the_least_direct_gap_over_the_band_gap_by_G₀W₀_from_r²SCAN_in_eV": 0.02}, "notes_on_the_results": {"notes": ["Band gap by G₀W₀: 1.44 eV, indirect, from a point near k = (0.02, 0, −0.23) to a point near k = (0.07, 0, 0.19). At their nearest, the two edges' k-points lie 0.10 Å⁻¹ apart. The least direct gap is 1.46 eV, at a point near k = (0, 0, 0.19). Other k-points, in another valley or along a flat band, lie so near an edge in energy that whether the gap is direct is too close to tell. Taken at face value, the valence band is about as high at a point near k = (0.07, 0.36, −0.04) as at a point near k = (0.02, 0, −0.23). Here k is in the reciprocal axes of the conventional cell.", "In r²SCAN, G₀W₀'s two edge states lie 1.00 eV apart. With bare exact exchange in place of r²SCAN's exchange and correlation they would lie 6.8 eV apart, so screening takes back 5.4 eV. The quasiparticles' weights Z are 0.75 at the top and 0.76 at the bottom.", "Convergence: 64 k-points, with the screening and the empty bands cut off at 100 eV, give an unconverged 1.27 eV between the final edge states. Extrapolating the mesh, from 32 and 64 points, changes that by 0.00 eV. The DFT code's own correction for the incomplete basis, taken from two further runs on that finer mesh, one without it and one with it and with the program's own choice of bands and screening cutoff, changes those states' separation by +0.17 eV. An edge lies between the mesh's points, where the correction is interpolated. The numerical error is about ±0.25 eV, mostly from the basis. That error's share from the basis isn't measured for this crystal, but is taken as 40% of the correction, and at least 0.25 eV.", "The compact d levels of Cu converge very slowly with the basis in GW, so where they form a band edge, the gap rests on the DFT code's correction for that basis, and may be off by a few tenths of an eV. Spin–orbit coupling changes r²SCAN's gap by under 0.02 eV."], "on_the_method": {"caveats": ["The compact d levels of Cu converge very slowly with the basis in GW, so where they form a band edge, the gap rests on the DFT code's correction for that basis, and may be off by a few tenths of an eV.", "An edge lies between the mesh's points, where the correction is interpolated. The numerical error is about ±0.25 eV, mostly from the basis. That error's share from the basis isn't measured for this crystal, but is taken as 40% of the correction, and at least 0.25 eV."], "uncertainty_of_the_calculation": {"band gap": "0.25 eV"}}}, "run_times": {"this_calculation": ["G₀W₀@r²SCAN quasiparticle energies with their ground state, 2 runs (12 atoms, 493 bands, 100 eV screening cutoff): 18 s (32 k-points) and 64 s (64 k-points) on 16 vCPUs.", "G₀W₀@r²SCAN quasiparticle energies without the basis correction, with their ground state (12 atoms, 64 k-points, 493 bands, 100 eV screening cutoff): 53 s on 16 vCPUs (Intel Xeon).", "G₀W₀@r²SCAN quasiparticle energies with the basis correction, with their ground state (12 atoms, 64 k-points, 322 bands, 100 eV screening cutoff): 56 s on 16 vCPUs (Intel Xeon).", "r²SCAN single point with band energies, 2 runs (12 atoms, 48 k-points): 8 s (bands at 5 k-points) and 9 s (bands at 22 k-points) on 4 vCPUs (AMD EPYC).", "r²SCAN+SOC single point with band energies (12 atoms, 48 k-points, with a search for the band edges over many further k-points): 23 s on 16 vCPUs (Intel Xeon).", "Together these used 58 vCPU-minutes."]}}